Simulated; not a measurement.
{"formula": "PbS", "space_group": "P6_3/mmc", "property": "orbital make-up of the electronic states", "method": {"name": "r²SCAN+rVV10, with Löwdin's projections of the states", "program": "our DFT code", "known_error": "In our tests on 61 crystals, our DFT code and VASP agreed within 0.05 eV on a centre and 1 point on a share nine times in ten, but another choice of orbitals often changes a share by 10 to 60% of itself, and typically moves a centre by 0.1 eV, or by 0.3 for an early metal's d and 0.7 for a metal's p."}, "notes": ["Our DFT code projects the states on free atoms' orbitals, made orthogonal by Löwdin's method, and our own script averages over energy, so counts and shares are approximate.", "A shell's centre is the mean energy of the middle 80% of its filled states, over all its element's atoms, and its marks are the means around their 10% and 90% points. Its count includes its share of the bonds, so a formally empty shell has one too.", "Energies are from the valence-band top, and states are counted down to −17 eV. A shell may have gaps between its marks, so its centre is a mean and needn't be a level. Weight in a distant band can pull a mark far out, and the centre too.", "The shares of the highest filled and the lowest empty state are means over any states that are degenerate with them. Those within 0.3 eV can differ, since a flatter band nearby can outweigh that state.", "The rest of the states lies in shells that aren't named, such as most elements' outer s, or in no orbital, as between the atoms.", "These states are calculated without spin–orbit coupling, which would split Pb 6p.", "The remaining notes are on the crystal's structure and ground state.", "Without spin–orbit coupling, the gap in r²SCAN+rVV10 of a compound of Pb, Bi or Po can be far wider than the real one, as it is in PbTe and Bi₂Te₃.", "With spin–orbit coupling a gap in r²SCAN+rVV10 is usually too narrow, so it needn't be nearer the real one than the gap without."], "values": {"filled_shells": {"Pb 6s": {"electrons_per_atom": 1.9, "centre_eV": -7.35, "lower_mark_eV": -9.8, "upper_mark_eV": -1.4}, "Pb 6p": {"electrons_per_atom": 1.5, "centre_eV": null, "lower_mark_eV": null, "upper_mark_eV": -1.5}, "S 3p": {"electrons_per_atom": 4.7, "centre_eV": -2.56, "lower_mark_eV": -5.5, "upper_mark_eV": -0.8}}, "shares_within_0.3_eV_of_the_valence_band_top_percent": {"S 3p": 70, "Pb 6s": 22, "Pb 6p": 5, "the rest": 2}, "shares_within_0.3_eV_of_the_conduction_band_bottom_percent": {"Pb 6p": 74, "S 3p": 8, "Pb 6s": 2, "the rest": 16}, "shares_of_the_highest_filled_state_percent": {"S 3p": 74, "Pb 6s": 24, "the rest": 1}, "shares_of_the_lowest_empty_state_percent": {"Pb 6p": 72, "S 3p": 7, "Pb 6s": 3, "the rest": 19}}, "structure": {"cell": {"a": 4.973, "c": 5.954}, "sites": [["Pb", "2c", "1/3", "2/3", 0.25], ["S", "2d", "1/3", "2/3", 0.75]], "relaxed_in": "r²SCAN+rVV10", "starting_structure": "a calculated one from the Alexandria database"}, "ground_state": {"method": "r²SCAN+rVV10", "program": "our DFT code", "energy_above_hull_meV_per_atom": 154, "magnetic_order": "none"}, "notes_on_the_results": {"notes": ["Part of Pb 6p lies far down, among the s bands, which pull its lower mark down to −12.6 eV, and can pull its centre too, which comes out at −4.15 eV, so neither is given as a value.", "The remaining notes are on the crystal's structure and ground state.", "The crystal lies 154 meV per atom above another structure of this formula, a measured one (COD 9013402) in space group Fm-3m."]}, "run_times": {"this_property": ["Our DFT code, r²SCAN+rVV10 single point with density of states (4 atoms, 180 k-points, 1,690-point k-mesh for the density of states): 12 s on 4 vCPUs (AMD EPYC)."]}}